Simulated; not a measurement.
{"material": "amorphous Nb₅₅Ga₄₅ oxide", "nominal_atomic_percent": {"Ga": 14.75, "Nb": 18.03, "O": 67.21}, "how_its_cells_were_made": "The learned potential PET-MAD-S 1.6 cooled 6 melts of about 98 atoms (starting temperature 3300 to 3900 K) at 73 to 87 K/ps, with its pressure corrected to DFT's, to 45% of their starting temperature, and then to 300 K in a few ps. VASP, in r²SCAN+rVV10 without spin, then relaxed each glass's atoms and volume at 0 K. Springs kept the hot anions from pairing. So fast a quench leaves more disorder than a real glass has, and the composition may really crystallise or unmix.", "cell": "Number 1 of 6. One cell's values scatter about the glass's.", "atoms_in_the_cell": {"Ga": 14, "Nb": 18, "O": 66}, "structure": {"method": "A learned potential's quench, last relaxed in r²SCAN+rVV10 by our DFT code.", "cubic_cell_side_angstrom": 11.107, "positions_angstrom": {"Ga": [[7.4, 4.76, 8.74], [1.74, 0.42, 10.81], [9.53, 3.15, 7.05], [2.42, 7.47, 9.16], [2.8, 10.78, 8.33], [0.19, 0.24, 2.58], [0.24, 9.19, 8.83], [10.75, 0.62, 5.79], [10.36, 9.32, 0.31], [4.19, 9.34, 10.83], [3.33, 10.77, 2.43], [1.29, 2.41, 7.96], [2.71, 6.98, 3.88], [8.04, 10.33, 1.99]], "Nb": [[0.95, 3.87, 0.57], [7.38, 0.39, 5.35], [0.0, 5.7, 8.52], [7.17, 5.99, 0.75], [7.01, 2.42, 2.86], [9.44, 6.33, 5.62], [4.03, 4.63, 8.34], [7.33, 8.9, 9.93], [6.13, 6.69, 6.31], [4.8, 4.27, 4.69], [5.4, 8.46, 2.75], [10.39, 3.34, 3.58], [2.32, 1.93, 4.72], [8.51, 2.63, 10.54], [9.0, 10.98, 8.26], [10.46, 6.62, 2.62], [4.24, 9.29, 5.7], [3.98, 6.05, 0.76]], "O": [[1.48, 0.86, 8.92], [1.64, 2.19, 0.26], [2.92, 3.18, 8.34], [9.41, 5.62, 8.93], [7.39, 2.19, 0.95], [6.71, 6.28, 8.02], [10.53, 10.08, 7.45], [3.29, 1.24, 3.3], [5.51, 5.08, 1.31], [7.37, 0.53, 3.07], [5.03, 8.12, 6.96], [10.7, 1.96, 2.34], [1.7, 10.85, 1.58], [0.81, 0.31, 4.3], [5.5, 8.9, 9.67], [2.09, 9.08, 8.29], [2.81, 8.14, 5.28], [5.35, 3.26, 3.12], [8.47, 3.49, 3.1], [0.66, 10.03, 10.49], [6.03, 10.24, 5.4], [10.84, 6.65, 6.79], [10.94, 4.66, 1.94], [0.12, 3.82, 7.72], [1.36, 1.48, 6.35], [10.13, 3.09, 11.05], [4.62, 9.94, 1.39], [5.39, 7.67, 4.46], [1.08, 6.9, 3.13], [7.87, 7.35, 5.93], [8.78, 4.73, 6.4], [3.59, 10.76, 6.69], [5.78, 7.47, 1.04], [6.37, 5.28, 4.9], [7.17, 8.96, 2.82], [10.27, 5.17, 4.26], [3.7, 7.31, 2.34], [9.68, 7.54, 4.03], [10.09, 1.39, 7.44], [10.4, 7.71, 1.12], [5.7, 3.9, 8.61], [7.82, 7.17, 10.51], [3.77, 2.84, 5.53], [6.87, 2.14, 4.87], [2.54, 4.89, 1.14], [0.49, 7.4, 9.38], [4.59, 5.28, 6.57], [4.23, 5.55, 10.08], [9.89, 10.39, 1.77], [10.03, 2.5, 5.2], [8.4, 6.01, 2.04], [7.64, 0.77, 7.17], [3.18, 7.77, 10.83], [8.85, 0.86, 9.87], [0.84, 4.79, 10.13], [3.41, 10.85, 10.13], [4.13, 9.73, 3.73], [7.47, 10.04, 0.27], [1.29, 3.25, 4.01], [9.16, 10.94, 5.12], [2.45, 5.96, 8.19], [7.62, 9.62, 8.19], [7.57, 4.51, 10.65], [3.46, 5.29, 4.08], [9.48, 9.33, 9.76], [8.39, 3.18, 8.61]]}}, "density": {"method": "The volume that VASP's r²SCAN+rVV10 gave after the learned potential's quench.", "known_error": "It was 4% from the measured density (root mean square) in 45 oxide glasses and dense films.", "g_per_cm3": 4.49}, "thermal_conductivity": {"method": "Calculated by the harmonic theory of Allen and Feldman, in r²SCAN+rVV10 without spin, by our plane-wave PAW DFT code. That relaxed the cell's atoms again at its volume, to 0.003 eV/Å, and found its force constants by perturbation theory, at 500 eV and Γ. They were interpolated to 4×4×4 wavevectors, with the long-ranged forces of the Born charges. A mode's diffusivity sums its couplings to the others by the heat flux, and we gave that sum's delta function a Gaussian's standard deviation of 1.1 meV, which is four spacings of the lower half of the modes. The modes have Bose–Einstein statistics, and the structure is frozen at every temperature. Anharmonicity, the long free paths of sound waves, any electrons' heat and a film's interfaces are left out.", "known_error": "It usually reads low, and it failed its check on films. For about 55 bulk oxide glasses at room temperature, it gave a median 0.8 of the measured value, and 0.65 to 1.1 for eight in ten. About a quarter of those were measured as diffusivities, which we multiplied by our own heat capacities. For 19 oxide and nitride films the median was 0.8 too, but that range was 0.5 to 1.6, and it predicted the changes between one laboratory's films no better than assuming none. In–Zn and In–Ga–Zn oxides read 0.45 to 0.75, and no oxide of Hf or Zr could be checked. Other temperatures are nearly unchecked, and the cold values can be much lower still, as Si₃N₄'s was at 100 K.", "cautions": ["Some of these results are doubtful; see the notes after them."], "at_300_k_w_per_m_k": 0.723, "along_x_y_and_z_at_300_k_w_per_m_k": [0.735, 0.684, 0.751], "by_temperature_w_per_m_k": {"100 K": 0.392, "150 K": 0.518, "200 K": 0.607, "250 K": 0.673, "300 K": 0.723, "400 K": 0.789, "500 K": 0.828, "600 K": 0.852}, "notes_on_the_results": {"cautions": ["In this cell, the Bragg reflections are near or over our limit for a glass, so there may be some crystalline order.", "In this cell, some interpolated modes away from Γ are imaginary, and are left out."]}}, "dielectric_response": {"method": "Perturbation theory in r²SCAN+rVV10 by our DFT code, on a shifted 2×2×2 mesh, with the ions' part from the harmonic modes at Γ. One soft mode can dominate that part in a cell.", "known_error": "These weren't themselves checked against measurements. In 356 oxide cells both constants were a median 2% above those of a method in VASP, whose static constant erred by about 25% against measured oxides. That one was 1.6 to 1.8 times too high for five of nine films with much La or Zr, and only 0.4 to 0.6 of the four highest measured constants, those of Nb₂O₅, SrTa₂O₆, LaLuO₃ and a bismuth borate.", "electronic_dielectric_constant": 3.98, "static_dielectric_constant": 17.0, "mean_born_charges_e": {"Ga": 3.24, "Nb": 5.76, "O": -2.26}}, "run_times": ["r²SCAN+rVV10 relaxation, perturbation theory with a field and Allen–Feldman sums in our DFT code (98 atoms): 582 s on 16 vCPUs (AMD EPYC)."]}